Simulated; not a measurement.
{"formula": "ZrPt2", "space_group": "I4/mmm", "property": "relaxed structure and formation energy", "method": {"name": "r²SCAN", "program": "our DFT code", "known_error": "On alloys and other crystals with few anions or none in our tests, it missed measured formation enthalpies by 0.05 eV per atom and volumes by 1.5% on average. Its competing phases and elements may have used any of our builds. Put on one zero, their energies agreed within 0.13 meV per atom in nine of ten, but about one magnetic run in fifty ended in another state."}, "notes": ["A learned potential took the relaxation's first steps, and DFT finished it. No distortion of lower symmetry was looked for, except any that an order of spins or orbitals brings, so the crystal may be unstable against one.", "The values with spin–orbit coupling rest on a further run, with no atom moved. All the others leave it out. In our tests on six compounds, our DFT code and VASP differed by 0.01 eV per atom on average in the coupling's effect on the formation energy.", "The hull is built from a list of measured and predicted phases of these elements, in the same method. Most of those were relaxed by a learned potential and then loosely by DFT, which in a few left the potential's cell as it was.", "In our tests the cohesive energies of 22 transition metals missed by 0.4 eV per atom on average, and a compound carries its elements' errors in proportion.", "The states at the Fermi level are averaged over about 0.1 eV.", "The formation energy is relative to ω-Zr (lower in r²SCAN than its usual form) and fcc Pt.", "Our list of phases has no other structure of this formula, so none was compared."], "structure": {"cell": {"a": 3.476, "c": 8.679}, "sites": [["Zr", "2a", 0, 0, 0], ["Pt", "4e", 0, 0, 0.3392]], "relaxed_in": "r²SCAN", "before_relaxation": {"source": "a calculated one from the Alexandria database", "space_group": "I4/mmm", "cell": {"a": 3.495, "c": 8.758}, "sites": [["Zr", "2a", 0, 0, 0], ["Pt", "4e", 0, 0, 0.3393]]}}, "values": {"formation_energy_eV_per_atom": -1.08, "energy_above_hull_meV_per_atom": 74, "cohesive_energy_eV_per_atom": 6.76, "band_gap_eV": 0.0, "states_at_fermi_level_per_eV_per_atom": 0.5, "unenhanced_sommerfeld_coefficient_mJ_per_K2_per_mol_of_atoms": 1.17, "density_g_per_cm3": 15.25, "volume_Å3_per_atom": 17.48, "magnetic_order": "none", "formation_energy_with_spin_orbit_eV_per_atom": -1.04, "band_gap_with_spin_orbit_eV": 0.0, "states_at_fermi_level_with_spin_orbit_per_eV_per_atom": 0.59, "dimensions_of_bonding": 3, "is_polar": false, "nearest_neighbours_Å": {"Pt–Pt": 2.79, "Zr–Pt": 2.83}, "neighbours": {"Zr": "10 Pt (8 at 2.83 and 2 at 2.94 Å) and 4 Zr at 3.48 Å", "Pt": "5 Pt (1 at 2.79 and 4 at 2.91 Å) and 5 Zr (4 at 2.83 and 1 at 2.94 Å)"}, "lowest_mixture_of_other_formulas": [{"formula": "Zr7Pt10", "space_group": "Cmce", "share_of_atoms": 0.515, "formation_energy_eV_per_atom": -1.187, "structure_is_from": "the Materials Project"}, {"formula": "ZrPt3", "space_group": "P6_3/mmc", "share_of_atoms": 0.485, "formation_energy_eV_per_atom": -1.119, "structure_is_from": "the Materials Project"}], "energy_above_that_mixture_meV_per_atom": 74}, "notes_on_the_results": {"notes": ["The relaxed crystal is itself among the listed phases, one built by analogy.", "No lower state came from starting with parallel spins."]}, "run_times": {"relaxation_and_ground_state": ["The learned potential PET-MAD, first guess at the structure, which DFT may not use (3 atoms): 8 s on 4 vCPUs (AMD EPYC).", "Our DFT code, r²SCAN single point, 4 runs (3 atoms): from 5 s (200 k-points, spin-polarised) to 7 s (576 k-points, spin-polarised, light settings) on 4 vCPUs (Intel Xeon), summing to 23 s.", "Our DFT code, r²SCAN relaxation (3 atoms, 864 k-points, 5 steps): 11 s on 4 vCPUs (Intel Xeon).", "Our DFT code, r²SCAN relaxation (3 atoms, 4,000 k-points, 5 steps): 9 s on 16 vCPUs (Intel Xeon).", "Our DFT code, r²SCAN single point with band energies (3 atoms, 864 k-points, bands at 348 k-points): 15 s on 4 vCPUs (Intel Xeon).", "Our DFT code, r²SCAN single point with density of states (3 atoms, 3,087 k-points): 18 s on 4 vCPUs (Intel Xeon).", "Our DFT code, r²SCAN+SOC single point with density of states (3 atoms, 3,087 k-points): 14 s on 16 vCPUs (Intel Xeon).", "Together these used 11 vCPU-minutes."]}}